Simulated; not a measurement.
{"material": "Ir(001) on KCl(110) (rock salt structure)", "family": "metal films on oxides and halides", "design": {"metal": "Ir(001)", "substrate": "KCl(110)"}, "interface": "Ir(001) on KCl(110) (rock salt structure)", "metal_structure": "fcc", "model": "A clean film on a clean face, at 0 K. It is strained to a common cell with at least six of its atoms to a layer, and never to a smaller one or a multiple of that, even where the two lattices match, so it usually meets the face at many different sites. The work of adhesion is the work to part them, or twice the metal's surface energy if that is less. The contact angle follows from it by the Young–Dupré equation.", "method": "r²SCAN+rVV10 with PAW at 450 eV, in the DFT code. The learned potential PET-MAD searched for the face's reconstruction and the film's placing, and DFT relaxed the lowest that it found, with the ceramic's lower half held and the film's outer layers rigid. There is no dipole correction. Each material's crystal and surface energy, and an insulator's band edges, were calculated once beforehand, and aren't among this design's timed runs.", "check_against_measurements": {"summary": "The work of adhesion was compared with published wetting, mostly read at second hand (Harding 1970, Ogino 1973, Li 1992, Gladkikh 2015, and others). Nearly all is of liquid drops, whose works were divided by 0.78, the median ratio of the liquids' measured tensions to the calculated surface energies. On 46 pairs, changes were 0.73 J/m² off, against 0.84 for predicting none, but changes of substrate alone were no better than predicting none, and Fe, Co and Ni on silica came out about 1 J/m² too low. So the least change is supported only for a change of metal. A single contact angle, fitted to all pairs, does better, at 0.60. Pairs that reacted in the laboratory were left out, though some are allowed here, such as Ti on MgO. The angle was not scored, and the height and the barrier are unchecked. Three pairs that were found later, on Y₂O₃ and BaTiO₃, were missed by 0.4 to 0.6 J/m², and leave those figures nearly as they are. Only 16 of the listed crystals were compared, so the rest are unchecked, as are films of Sb, Bi and compounds.", "properties": {"work of adhesion": {"bar": "missed, with an error in a change of 0.73 J/m² where at most 0.45 was allowed, and 73% of signs right where 80% were needed", "least_change_taken_as_resolved": "0.8 J/m²"}}, "failed": {"a work of adhesion's change between two substrates": "an error in a change of 0.68 J/m², against a bar of 0.45 and 0.60 for predicting no change"}}, "work_of_adhesion_J_per_m2": 0.65, "work_to_part_J_per_m2": 0.65, "work_to_part_before_sides_relax_J_per_m2": 0.78, "work_to_part_by_PET_MAD_J_per_m2": 0.21, "given_back_as_sides_relax_J_per_m2": {"film": 0.04, "ceramic": 0.09}, "contact_angle_degrees": 145, "metal_surface_energy_J_per_m2": 3.55, "ceramic_surface_energy_mean_of_both_faces_J_per_m2": 0.36, "first_layer_above_highest_ceramic_atom_angstrom": 2.51, "first_layer_to_nearest_ceramic_atom": {"Ir–K": {"least_angstrom": 3.18, "mean_angstrom": 3.68, "film_atoms": 15, "film_atoms_near_the_least": 8, "near_means_within_angstrom": 0.35}, "Ir–Cl": {"least_angstrom": 2.47, "mean_angstrom": 3.45, "film_atoms": 15, "film_atoms_near_the_least": 3, "near_means_within_angstrom": 0.35}}, "in_the_top_angstrom_of_a_cell_of_the_bare_face": "1 Cl and 1 K", "area_angstrom2": 110.0, "film_principal_strains": [0.0285, -0.0304], "angle_as_laid_between_film_shortest_in_plane_bond_and_face_shortest_repeat_degrees": 17.4, "k_mesh": [3, 2, 1], "electron_barrier_with_HSE06_edges_eV": 3.0, "ceramic_HSE06_gap_on_its_mesh_eV": 6.6, "barrier_range_over_the_middle_atoms_eV": 1.05, "barrier_definition": "The bulk's HSE06 conduction edge, lined up on the electrostatic potential at the slab's middle atoms, less the slab's r²SCAN+rVV10 Fermi level. The range is the span of those atoms' line-ups. That span is between single sites of a thin, relaxed slab, and isn't the mean's error. In 173 test designs the innermost atoms alone moved the mean by at most about 0.25 eV.", "bulk_HSE06_and_r2SCAN_edges_seconds_on_16_CPUs": 6, "structure_relaxed_by_PET_MAD": {"cell_angstrom": [[-8.818, 0.0, 0.0], [-4.409, -12.47, 0.0], [0.0, 0.0, 26.249]], "elements": ["K", "K", "K", "K", "Cl", "Cl", "Cl", "Cl", "K", "K", "K", "K", "Cl", "Cl", "Cl", "Cl", "K", "K", "K", "K", "Cl", "Cl", "Cl", "Cl", "K", "K", "K", "K", "Cl", "Cl", "Cl", "Cl", "Ir", "Ir", "Ir", "Ir", "Ir", "Ir", "Ir", "Ir", "Ir", "Ir", "Ir", "Ir", "Ir", "Ir", "Ir", "Ir", "Ir", "Ir", "Ir", "Ir", "Ir", "Ir", "Ir", "Ir", "Ir", "Ir", "Ir", "Ir", "Ir", "Ir", "Ir", "Ir", "Ir", "Ir", "Ir", "Ir", "Ir", "Ir", "Ir", "Ir", "Ir", "Ir", "Ir", "Ir", "Ir", "Ir", "Ir", "Ir", "Ir", "Ir", "Ir", "Ir", "Ir", "Ir", "Ir", "Ir", "Ir", "Ir", "Ir", "Ir"], "positions_angstrom": [[-6.615, -3.121, 5.544], [-2.206, -3.121, 5.544], [-6.615, -9.356, 5.544], [-11.024, -9.356, 5.544], [-6.611, -6.239, 5.5], [-11.02, -6.239, 5.5], [-2.202, -0.004, 5.5], [-6.611, -0.004, 5.5], [-8.818, -6.235, 7.645], [-4.409, -6.235, 7.645], [-4.409, 0.0, 7.645], [0.0, 0.0, 7.645], [-8.818, -3.118, 7.645], [-4.409, -3.118, 7.645], [-8.818, -9.353, 7.645], [-4.409, -9.353, 7.645], [-6.609, -3.129, 10.045], [-2.23, -3.133, 9.932], [-6.581, -9.343, 9.891], [-11.076, -9.385, 9.899], [-6.608, -6.18, 9.923], [-2.25, -6.235, 9.87], [-2.184, -0.028, 9.864], [-6.627, -0.073, 9.934], [-8.898, -6.35, 12.044], [-4.398, -6.309, 12.074], [-4.325, 0.125, 12.069], [-8.868, -0.021, 12.059], [-9.256, -3.048, 12.509], [-4.128, -3.263, 12.499], [-8.834, -9.348, 11.782], [-4.472, -9.403, 12.471], [-10.668, -8.594, 15.048], [-8.049, -7.778, 15.082], [-5.44, -6.917, 15.078], [-11.575, -6.15, 15.052], [-12.453, -11.963, 15.084], [-9.845, -11.1, 15.081], [-7.22, -10.286, 15.05], [-13.357, -9.441, 14.945], [-14.223, -15.243, 14.937], [-11.545, -14.412, 15.065], [-8.957, -13.553, 15.091], [-15.131, -12.732, 15.048], [-8.939, -5.326, 15.096], [-10.758, -16.941, 15.063], [-16.892, -16.11, 14.929], [-12.492, -7.79, 16.889], [-9.839, -6.947, 16.94], [-7.183, -6.115, 16.942], [-4.516, -5.264, 16.891], [-14.225, -11.084, 16.888], [-11.613, -10.257, 16.904], [-8.949, -9.439, 16.924], [-6.285, -8.618, 16.901], [-15.983, -14.444, 16.855], [-13.382, -13.609, 16.897], [-10.716, -12.764, 16.942], [-8.06, -11.931, 16.934], [-15.143, -16.9, 16.859], [-12.493, -16.084, 16.907], [-9.816, -15.263, 16.905], [-10.715, -8.607, 18.832], [-8.069, -7.776, 18.832], [-5.424, -6.944, 18.832], [-11.596, -6.113, 18.832], [-12.478, -11.932, 18.832], [-9.833, -11.101, 18.832], [-7.188, -10.27, 18.832], [-13.36, -9.438, 18.832], [-14.242, -15.258, 18.832], [-11.596, -14.426, 18.832], [-8.951, -13.595, 18.832], [-15.124, -12.764, 18.832], [-8.951, -5.282, 18.832], [-10.715, -16.921, 18.832], [-16.887, -16.089, 18.832], [-12.478, -7.776, 20.749], [-9.833, -6.944, 20.749], [-7.188, -6.113, 20.749], [-4.542, -5.282, 20.749], [-14.242, -11.101, 20.749], [-11.596, -10.27, 20.749], [-8.951, -9.438, 20.749], [-6.306, -8.607, 20.749], [-16.005, -14.426, 20.749], [-13.36, -13.595, 20.749], [-10.715, -12.764, 20.749], [-8.069, -11.932, 20.749], [-15.124, -16.921, 20.749], [-12.478, -16.089, 20.749], [-9.833, -15.258, 20.749]]}, "structure_relaxed_by_DFT": {"cell_angstrom": [[-8.818, 0.0, 0.0], [-4.409, -12.47, 0.0], [0.0, 0.0, 26.249]], "elements": ["K", "K", "K", "K", "Cl", "Cl", "Cl", "Cl", "K", "K", "K", "K", "Cl", "Cl", "Cl", "Cl", "K", "K", "K", "K", "Cl", "Cl", "Cl", "Cl", "K", "K", "K", "K", "Cl", "Cl", "Cl", "Cl", "Ir", "Ir", "Ir", "Ir", "Ir", "Ir", "Ir", "Ir", "Ir", "Ir", "Ir", "Ir", "Ir", "Ir", "Ir", "Ir", "Ir", "Ir", "Ir", "Ir", "Ir", "Ir", "Ir", "Ir", "Ir", "Ir", "Ir", "Ir", "Ir", "Ir", "Ir", "Ir", "Ir", "Ir", "Ir", "Ir", "Ir", "Ir", "Ir", "Ir", "Ir", "Ir", "Ir", "Ir", "Ir", "Ir", "Ir", "Ir", "Ir", "Ir", "Ir", "Ir", "Ir", "Ir", "Ir", "Ir", "Ir", "Ir", "Ir", "Ir"], "positions_angstrom": [[-6.615, -3.121, 5.544], [-2.206, -3.121, 5.544], [-6.615, -9.356, 5.544], [-11.024, -9.356, 5.544], [-6.611, -6.239, 5.5], [-11.02, -6.239, 5.5], [-2.202, -0.004, 5.5], [-6.611, -0.004, 5.5], [-8.818, -6.235, 7.645], [-4.409, -6.235, 7.645], [-4.409, 0.0, 7.645], [0.0, 0.0, 7.645], [-8.818, -3.118, 7.645], [-4.409, -3.118, 7.645], [-8.818, -9.353, 7.645], [-4.409, -9.353, 7.645], [-6.606, -3.128, 10.075], [-2.234, -3.134, 9.921], [-6.59, -9.342, 9.907], [-11.061, -9.39, 9.926], [-6.602, -6.179, 9.932], [-2.246, -6.234, 9.872], [-2.185, -0.032, 9.864], [-6.63, -0.075, 9.949], [-8.89, -6.346, 12.007], [-4.385, -6.296, 12.053], [-4.331, 0.111, 12.034], [-8.884, -0.032, 12.046], [-9.29, -3.072, 12.521], [-4.114, -3.24, 12.502], [-8.817, -9.349, 11.85], [-4.487, -9.406, 12.45], [-10.696, -8.603, 15.048], [-8.055, -7.777, 15.057], [-5.439, -6.924, 15.059], [-11.58, -6.137, 15.034], [-12.46, -11.954, 15.066], [-9.847, -11.103, 15.059], [-7.207, -10.28, 15.044], [-13.361, -9.441, 14.918], [-14.228, -15.241, 14.923], [-11.561, -14.419, 15.054], [-8.958, -13.562, 15.066], [-15.134, -12.741, 15.03], [-8.943, -5.318, 15.071], [-10.745, -16.93, 15.052], [-16.905, -16.113, 14.921], [-12.498, -7.788, 16.847], [-9.849, -6.947, 16.886], [-7.18, -6.118, 16.884], [-4.51, -5.269, 16.854], [-14.219, -11.091, 16.846], [-11.61, -10.259, 16.86], [-8.949, -9.441, 16.869], [-6.286, -8.621, 16.856], [-15.992, -14.444, 16.821], [-13.388, -13.611, 16.856], [-10.718, -12.766, 16.886], [-8.05, -11.936, 16.884], [-15.13, -16.904, 16.825], [-12.486, -16.086, 16.858], [-9.819, -15.266, 16.858], [-10.713, -8.609, 18.797], [-8.068, -7.778, 18.797], [-5.422, -6.946, 18.797], [-11.595, -6.115, 18.797], [-12.476, -11.934, 18.797], [-9.831, -11.103, 18.797], [-7.186, -10.272, 18.797], [-13.358, -9.44, 18.797], [-14.24, -15.26, 18.797], [-11.595, -14.429, 18.797], [-8.949, -13.597, 18.797], [-15.122, -12.766, 18.797], [-8.949, -5.284, 18.797], [-10.713, -16.923, 18.797], [-16.885, -16.091, 18.797], [-12.476, -7.778, 20.714], [-9.831, -6.946, 20.714], [-7.186, -6.115, 20.714], [-4.54, -5.284, 20.714], [-14.24, -11.103, 20.714], [-11.595, -10.272, 20.714], [-8.949, -9.44, 20.714], [-6.304, -8.609, 20.714], [-16.003, -14.429, 20.714], [-13.358, -13.597, 20.714], [-10.713, -12.766, 20.714], [-8.067, -11.935, 20.714], [-15.122, -16.923, 20.714], [-12.476, -16.091, 20.714], [-9.831, -15.26, 20.714]]}, "notes_on_the_results": {"warnings": ["The ceramic's top, from which the height is taken, is at its highest Cl, and 0.47 Å above the bare face's. Of the atoms in its outer 1 Å, 3 of 4 Cl have risen by 0.42 to 0.49 Å and 1 of 4 Cl has sunk by 0.20 Å. The rest have kept their heights within 0.1 Å."]}, "run_times": ["search of a film's placings with PET-MAD (92 atoms): 75 s on 16 vCPUs (AMD EPYC).", "r²SCAN+rVV10 relaxation of a slab, 5 runs (32 to 92 atoms): 21 to 177 s each on 16 vCPUs (AMD EPYC, Intel Xeon).", "r²SCAN+rVV10 levels of a slab (92 atoms): 45 s on 16 vCPUs (AMD EPYC)."]}